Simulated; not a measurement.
{"formula": "K3ScCl6", "space_group": "R-3", "property": "relaxed structure and formation energy", "method": {"name": "r²SCAN+rVV10", "program": "dft"}, "notes": ["A learned potential took the relaxation's first steps, and DFT finished it. No distortion of lower symmetry was looked for, except any that an order of spins or orbitals brings, so the crystal may be unstable against one.", "The hull is built from a list of measured and predicted phases of these elements, in the same method. Most of those were relaxed by a learned potential and then loosely by DFT, which in a few left the potential's cell as it was.", "In our tests the cohesive energies of 22 transition metals missed by 0.4 eV per atom on average, and a compound carries its elements' errors in proportion.", "A label such as Sc1 counts that element's sites, in the structure's order.", "The formation energy is relative to bcc K, hcp Sc (ferromagnetic in r²SCAN+rVV10, unlike the real metal; the moments lower that metal by about 40 meV per Sc atom) and Cl₂ molecules.", "The gap of a halide in r²SCAN+rVV10 is typically 25 to 35% too narrow, by our tests."], "values": {"formation_energy_eV_per_atom": -2.403, "energy_above_hull_meV_per_atom": 34, "cohesive_energy_eV_per_atom": 3.89, "band_gap_eV": 4.66, "gap_is_direct": true, "least_direct_gap_eV": 4.66, "density_g_per_cm3": 2.0, "volume_Å3_per_atom": 31.08, "magnetic_order": "none", "dimensions_of_bonding": 3, "is_polar": false, "nearest_neighbours_Å": {"Sc–Cl": 2.5, "K–Cl": 3.07}, "neighbours": {"K": "6 Cl at 3.07 to 3.14 Å", "Sc1": "6 Cl at 2.50 Å [ScCl₆ octahedron]", "Sc2": "6 Cl at 2.50 Å [ScCl₆ octahedron]", "Cl1": "1 Sc at 2.50 Å and 3 K (1 at 3.08, 1 at 3.13 and 1 at 3.14 Å)", "Cl2": "1 Sc at 2.50 Å and 3 K (1 at 3.07, 1 at 3.08 and 1 at 3.10 Å)"}, "lowest_mixture_of_other_formulas": [{"formula": "K3Sc2Cl9", "space_group": "R-3c", "share_of_atoms": 0.7, "formation_energy_eV_per_atom": -2.449, "structure_is_by_analogy": true}, {"formula": "KCl", "space_group": "Fm-3m", "share_of_atoms": 0.3, "formation_energy_eV_per_atom": -2.288, "structure_is_from": "the Materials Project"}], "energy_above_that_mixture_meV_per_atom": -2}, "structure": {"cell": {"a": 12.211, "c": 14.44}, "sites": [["K", "18f", 0.0493, 0.2737, 0.2013], ["Sc", "3a", 0, 0, 0], ["Sc", "3b", 0, 0, 0.5], ["Cl", "18f", 0.0168, 0.1766, 0.4018], ["Cl", "18f", 0.0319, 0.1808, 0.9005]], "relaxed_in": "r²SCAN+rVV10", "before_relaxation": {"source": "a calculated one from the Alexandria database", "space_group": "R-3", "cell": {"a": 12.506, "c": 14.694}, "sites": [["K", "18f", 0.046, 0.2719, 0.2006], ["Sc", "3a", 0, 0, 0], ["Sc", "3b", 0, 0, 0.5], ["Cl", "18f", 0.0237, 0.1773, 0.4034], ["Cl", "18f", 0.0295, 0.1771, 0.9011]]}}, "notes_on_the_results": {"notes": ["The crystal lies 34 meV per atom above another structure of this formula, one from the Materials Project in space group P2_1/c. That structure has a formation energy of −2.438 eV per atom and 27.2 Å³ per atom, and is listed with 40 atoms in its primitive cell. On its own mesh of k-points, that structure's gap is 4.4 eV in r²SCAN+rVV10.", "No moments survive from a start with parallel spins.", "The band gap is direct, at the zone-boundary point k = (0.5, 0.5, 0). Here k is in the reciprocal axes of the conventional cell."], "on_the_method": {"known_error": "On compounds with a large volume per atom in our tests, it missed measured formation enthalpies by 0.06 eV per atom and volumes by 1.7% on average. Its competing phases and elements may have used any of our builds. Put on one zero, their energies agreed within 0.13 meV per atom in nine of ten, but about one magnetic run in fifty ended in another state."}}, "run_times": {"relaxation_and_ground_state": ["The learned potential PET-MAD, first guess at the structure, which DFT may not use (20 atoms): 21 s on 4 vCPUs (AMD EPYC).", "r²SCAN+rVV10 single point, 2 runs (20 atoms): 9 s (81 k-points) and 13 s (3×3×3 k-mesh, spin-polarised) on 16 vCPUs (Intel Xeon).", "r²SCAN+rVV10 relaxation (20 atoms, 3×3×3 k-mesh, 5 steps): 10 s on 16 vCPUs (Intel Xeon).", "r²SCAN+rVV10 single point with band energies, 2 runs (20 atoms, 3×3×3 k-mesh): 16 s (bands at 40 k-points) and 24 s (bands at 49 k-points) on 16 vCPUs (Intel Xeon).", "Together these used 21 vCPU-minutes."]}}